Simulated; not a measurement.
{"formula": "Y8As4P3S", "space_group": "R-3m", "property": "plasma frequency and Fermi velocity", "method": {"name": "r²SCAN", "program": "The DFT code and BoltzTraP2 26.3.1", "known_error": "In our tests on 28 metals, its plasma frequencies missed the measured ones by 13% in the median and were mostly too high, most of all in the magnets Fe and FeSn, at 1.7 and 2.6 times the measured."}, "notes": ["BoltzTraP2 interpolated the bands from 189 irreducible k-points. The sums over the Fermi surface are at 300 K, without spin–orbit coupling. The plasma frequency is Drude's, unscreened. All electrons are taken to have one mean free path λ, which isn't calculated. Correlations that make electrons heavier are left out."], "structure": {"cell": {"a": 8.11, "c": 19.86}, "sites": [["Y", "6c", 0, 0, 0.248], ["Y", "18h", 0.1649, 0.8351, 0.0846], ["As", "3a", 0, 0, 0], ["As", "9e", 0.5, 0, 0], ["P", "9d", 0.5, 0, 0.5], ["S", "3b", 0, 0, 0.5]], "relaxed_in": "r²SCAN", "starting_structure": "a calculated one from the Alexandria database"}, "values": {"plasma_frequency_eV": 3.04, "rms_fermi_velocity_1e5_m_per_s": 7.72, "resistivity_times_mean_free_path_1e-16_ohm_m2": 41.4}, "ground_state": {"method": "r²SCAN", "program": "dft", "energy_above_hull_meV_per_atom": 4, "magnetic_order": "none"}, "notes_on_the_results": {"notes": ["On their own k-mesh, these sums have 0.14 states per eV and atom at the Fermi level."]}, "run_times": {"this_property": ["r²SCAN single point with band energies, 5 runs (16 atoms, 5×5×5 k-mesh): from 8 s (bands at 32 k-points) to 30 s (bands at 320 k-points) on 16 vCPUs (AMD EPYC), summing to 93 s.", "BoltzTraP2, band interpolation and Boltzmann transport, 3 runs (16 atoms, 3 bands): from 4 s (65 irreducible k-points) to 5 s (32 irreducible k-points) on 4 vCPUs (AMD EPYC), summing to 13 s.", "Together these used 26 vCPU-minutes."]}}